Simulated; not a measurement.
{"formula": "Ag3SI", "space_group": "R3", "property": "Bader charges", "method": {"name": "r²SCAN, with Bader's analysis of the density", "program": "our DFT code", "known_error": "In our tests on over 100 crystals, our DFT code's and VASP's mean charges of an element differed by 0.01 e in the median, and by about 0.3 e at most, in perchlorates, where our DFT code's match a calculation with all the electrons."}, "notes": ["A Bader charge is not an oxidation state: in a salt it's usually smaller, and in an alloy it also counts how the atoms share the space.", "Our own script averages the atoms' charges, and gives any maximum of the density on a bond between two like atoms of a non-metal or metalloid to those atoms.", "The values leave out spin–orbit coupling.", "The remaining notes are on the crystal's structure and ground state.", "A real form can lie above another if it is made at high pressure or temperature. DFT can also misrank two forms, as r²SCAN puts rutile above anatase, and hcp Co above bcc.", "r²SCAN puts Cu's and Ag's filled d levels too high, so such a compound's gap is typically 0.6 to 1.1 eV too narrow, and can close.", "With spin–orbit coupling a gap in r²SCAN is usually too narrow, so it needn't be nearer the real one than the gap without."], "caution": "The crystal's structure or ground state is in some doubt; see the notes after the results.", "values": {"mean_charges_e": {"Ag": 0.38, "S": -0.75, "I": -0.4}, "mean_basin_volumes_Å3": {"Ag": 20.2, "S": 21.3, "I": 36.4}}, "structure": {"cell": {"a": 6.919, "c": 8.551}, "sites": [["Ag", "9b", 0.0536, 0.4614, 0], ["S", "3a", 0, 0, 0.5562], ["I", "3a", 0, 0, 0.0146]], "relaxed_in": "r²SCAN", "starting_structure": "a measured one from the Crystallography Open Database"}, "ground_state": {"method": "r²SCAN", "program": "our DFT code", "energy_above_hull_meV_per_atom": 31, "magnetic_order": "none"}, "notes_on_the_results": {"notes": ["The remaining notes are on the crystal's structure and ground state.", "Another structure of this formula, one from the Materials Project in space group P2_1, lies 10 meV per atom below the crystal."]}, "run_times": {"this_property": ["Our DFT code, r²SCAN single point with Bader charges (5 atoms, 432 k-points): 16 s on 4 vCPUs (AMD EPYC)."]}}